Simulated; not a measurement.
{"formula": "Cd2Ge2AsP3", "space_group": "C2", "property": "Seebeck coefficient against doping and temperature", "of": {"carriers": "electrons"}, "method": {"name": "Boltzmann equation at a constant relaxation time, on r²SCAN's bands with spin–orbit coupling", "program": "The DFT code and BoltzTraP2 26.3.1", "known_error": "In our tests on 18 doped crystals with gaps under 1 eV in r²SCAN, it missed 76 measured coefficients by 24 μV/K in the median, and nine in ten by under 100."}, "notes": ["BoltzTraP2 interpolated the bands from 396 k-points that symmetry leaves distinct, and misses further points near the edges by about 2 meV.", "Each mass is that of one parabolic band with as many electrons and the same conductivity or Seebeck coefficient.", "The values without an axis are for grains of all orientations side by side. In so low a symmetry the axes are the conductivity's principal ones, which are found anew at each doping and temperature.", "While one sign of carrier conducts, the coefficient depends on how the relaxation time changes with energy, and not on its length. The second set of values has scattering in proportion to the density of states, which in doped crystals missed measurements by more, nearly always falling short, and sometimes had the wrong sign.", "Doping only moves the Fermi level in the static crystal's bands, which is crude at 10²¹ per cm³. Phonon drag and polarons are left out, and whether the crystal can be so doped or so heated isn't calculated."], "caution": "Some of these results are doubtful; see the notes after them.", "values": {"net_doping_per_cm3": [1e+18, 1e+19, 1e+20, 1e+21], "seebeck_coefficient_microvolt_per_K": {"300 K": [-186, -60, -70, null], "600 K": [-283, -133, -129, null], "900 K": [-395, -236, -182, null]}, "seebeck_coefficient_with_scattering_by_density_of_states_microvolt_per_K": {"300 K": [-134, -23, 57, null], "600 K": [-213, -54, 57, null], "900 K": [-280, -104, 24, null]}, "seebeck_coefficient_by_axis_microvolt_per_K": {"best conducting": {"300 K": [-185, -59, -70, null], "600 K": [-281, -130, -126, null], "900 K": [-388, -228, -178, null]}, "second": {"300 K": [-186, -60, -72, null], "600 K": [-284, -135, -131, null], "900 K": [-398, -240, -186, null]}, "third": {"300 K": [-186, -61, -69, null], "600 K": [-285, -135, -129, null], "900 K": [-400, -242, -184, null]}}, "conductivity_over_relaxation_time_1e18_per_ohm_m_s": {"300 K": [0.3, 2.4, 12, null], "600 K": [0.26, 2.1, 12, null], "900 K": [0.19, 1.7, 10, null]}, "conductivity_over_relaxation_time_by_axis_1e18_per_ohm_m_s": {"best conducting": {"300 K": [0.34, 2.6, 13, null], "600 K": [0.29, 2.4, 12, null], "900 K": [0.21, 1.8, 11, null]}, "second": {"300 K": [0.29, 2.3, 12, null], "600 K": [0.25, 2.1, 12, null], "900 K": [0.19, 1.6, 10, null]}, "third": {"300 K": [0.27, 2.2, 11, null], "600 K": [0.24, 2.0, 11, null], "900 K": [0.18, 1.6, 9.9, null]}}, "undoped_seebeck_coefficient_microvolt_per_K": {"600 K": -485, "900 K": -327}, "undoped_seebeck_coefficient_with_scattering_by_density_of_states_microvolt_per_K": {"600 K": -781, "900 K": -520}, "undoped_seebeck_coefficient_by_axis_microvolt_per_K": {"best conducting": {"600 K": -427, "900 K": -306}, "second": {"600 K": -500, "900 K": -330}, "third": {"600 K": -542, "900 K": -349}}, "undoped_conductivity_over_relaxation_time_1e18_per_ohm_m_s": {"600 K": 0.00027, "900 K": 0.012}, "undoped_conductivity_over_relaxation_time_by_axis_1e18_per_ohm_m_s": {"best conducting": {"600 K": 0.00032, "900 K": 0.013}, "second": {"600 K": 0.00026, "900 K": 0.011}, "third": {"600 K": 0.00024, "900 K": 0.011}}, "undoped_carriers_of_each_sign_per_cm3": {"600 K": 820000000000000.0, "900 K": 4.7e+16}, "fermi_level_above_the_conduction_band_bottom_eV": {"300 K": [0.03, 0.17, 0.41, null], "600 K": [-0.03, 0.14, 0.37, null], "900 K": [-0.13, 0.07, 0.31, null]}, "conductivity_mass_in_electron_masses": {"300 K": [0.094, 0.12, 0.23, null], "600 K": [0.11, 0.13, 0.24, null], "900 K": [0.15, 0.17, 0.27, null]}, "seebeck_mass_in_electron_masses": {"300 K": [0.085, 0.094, 0.52, null], "600 K": [0.096, 0.12, 0.53, null], "900 K": [0.16, 0.2, 0.59, null]}, "highest_power_factor_over_relaxation_time_1e10_W_per_m_K2_s": {"300 K": 10, "600 K": 37, "900 K": 69}, "doping_at_that_power_factor_per_cm3": {"300 K": 3e+20, "600 K": 3e+20, "900 K": 5e+20}, "seebeck_coefficient_at_that_power_factor_microvolt_per_K": {"300 K": -63, "600 K": -111, "900 K": -137}, "with_a_coefficient_of_at_least_100_microvolt_per_K": {"highest_power_factor_over_relaxation_time_1e10_W_per_m_K2_s": {"300 K": 1.1}, "doping_at_that_power_factor_per_cm3": {"300 K": 2e+18}, "seebeck_coefficient_at_that_power_factor_microvolt_per_K": {"300 K": -135}}, "gap_of_these_bands_eV": 0.93}, "structure": {"cell": {"a": 12.357, "b": 5.797, "c": 5.834, "beta": 117.71}, "sites": [["Cd", "4c", 0.1293, 0, 0.8706], ["Ge", "4c", 0.1266, 0.4874, 0.3812], ["As", "2a", 0, 0.7151, 0], ["P", "2b", 0, 0.2738, 0.5], ["P", "4c", 0.2495, 0.2395, 0.2846]], "relaxed_in": "r²SCAN", "starting_structure": "a calculated one from the Open Quantum Materials Database"}, "ground_state": {"method": "r²SCAN", "program": "dft", "energy_above_hull_meV_per_atom": 3, "magnetic_order": "none"}, "notes_on_the_results": {"notes": ["The bands have a gap of 0.93 eV, against a gap of 0.95 eV without spin–orbit coupling.", "Within 0.3 eV of their bottom, the conduction bands have minima at Γ (one valley).", "The undoped values hang on the gap, and the coefficient above all on the assumption that electrons and holes have the same relaxation time. At 600 and 900 K they hold only for a perfect crystal, since a real one's defects can outnumber so few carriers. At 300 K the gap is too wide for the sums to give them.", "A null Seebeck coefficient at one doping is where the Fermi level would lie over 0.5 eV beyond the gap, which wasn't calculated.", "The highest power factor is sought among the dopings of 10¹⁷ to 10²¹ per cm³ that give the coefficient the carriers' own sign, and leave the Fermi level within 0.5 eV of the gap. At 300, 600 and 900 K it is still rising at one of those limits. At 300 K its coefficient is under 100 μV/K in size, so the carriers' own conduction of heat would leave a poor thermoelectric.", "The remaining notes are on the crystal's structure and ground state.", "At its size, the gap in r²SCAN is typically 20 to 40% too narrow, by our tests, and can be under half the real one."]}, "run_times": {"this_property": ["r²SCAN+SOC single point with band energies, 4 runs (8 atoms, 120 k-points): from 25 s (bands at 53 k-points) to 50 s (bands at 168 k-points) on 16 vCPUs (AMD EPYC), summing to 2.5 min.", "BoltzTraP2, band interpolation and Boltzmann transport (8 atoms, 14 bands, 396 irreducible k-points): 27 s on 4 vCPUs (AMD EPYC).", "BoltzTraP2, band interpolation and search for valleys (8 atoms, 14 bands, 396 irreducible k-points): 19 s on 4 vCPUs (AMD EPYC).", "Together these used 42 vCPU-minutes."]}}